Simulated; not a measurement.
{"formula": "Tb3Au3Sb4", "space_group": "I-43d", "property": "Bader charges", "method": {"name": "r²SCAN, with Bader's analysis of the density", "program": "our DFT code", "known_error": "In our tests on ten compounds of lanthanides with 4f in the core, our DFT code's charge on the lanthanide was 0.03 to 0.08 e higher than VASP's, and no other element's differed by more."}, "notes": ["A Bader charge is not an oxidation state: in a salt it's usually smaller, and in an alloy it also counts how the atoms share the space.", "Our own script averages the atoms' charges, and gives any maximum of the density on a bond between two like atoms of a non-metal or metalloid to those atoms.", "The values leave out spin–orbit coupling.", "The remaining notes are on the crystal's structure and ground state.", "Tb is calculated as trivalent, with its 4f electrons held in the core, so their moment and levels are left out. Its PAW file is pslibrary's, regenerated with an added f projector that was set by agreement with VASP.", "The ground state's values with spin–orbit coupling are our DFT code's without it, plus the changes that VASP finds in r²SCAN, since our DFT code can't add it with our PAW files that hold 4f electrons in the core."], "caution": "The crystal's structure or ground state is in some doubt; see the notes after the results.", "structure": {"cell": {"a": 9.904}, "sites": [["Tb", "12a", 0.375, 0, 0.25], ["Au", "12b", 0.875, 0, 0.25], ["Sb", "16c", 0.0871, 0.0871, 0.0871]], "relaxed_in": "r²SCAN", "starting_structure": "a calculated one from the Open Quantum Materials Database"}, "values": {"mean_charges_e": {"Tb": 1.7, "Au": -1.15, "Sb": -0.41}, "mean_basin_volumes_Å3": {"Tb": 17.7, "Au": 24.8, "Sb": 28.9}}, "ground_state": {"method": "r²SCAN", "program": "our DFT code", "energy_above_hull_meV_per_atom": 0, "magnetic_order_without_4f_moments": "none"}, "notes_on_the_results": {"notes": ["The remaining notes are on the crystal's structure and ground state.", "Without spin–orbit coupling, a narrow gap in r²SCAN of a compound of Sb, Te, Hg or Tl can be too wide as well as too narrow."]}, "run_times": {"this_property": ["Our DFT code, r²SCAN single point with Bader charges (20 atoms, 5×5×5 k-mesh): 50 s on 4 vCPUs (AMD EPYC)."]}}